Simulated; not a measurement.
{"formula": "W2CoB2", "space_group": "Immm", "property": "phonon-limited electrical resistivity", "method": {"name": "Harmonic phonons and their coupling to the electrons by linear response in PBEsol, with spin–orbit coupling, and then the Boltzmann equation, whose result our own script scales to the converged plasma energy", "program": "dft", "known_error": "In our tests on 16 heavy metals it gave 0.6 to 1.3 times the measured resistivities, and typically 0.85 times."}, "notes": ["The mesh of phonons stands for a supercell 11 Å wide. The electrons' smearing of 0.4 eV, with which the phonons were calculated, can hide a weak charge-density wave. For the sums over the Fermi surface, the phonons and their coupling were interpolated onto a much denser mesh.", "The resistivity that is given without an axis is the inverse of the conductivity's mean over directions, the mean free path is a mean too, and the plasma energy a root mean square.", "In our tests on 19 superconductors, which were without spin–orbit coupling, λ in PBEsol missed the value inferred from experiment by a factor of 1.4 on average.", "It's in PBEsol since we don't run r²SCAN's linear response with spin–orbit coupling."], "caution": "Some of these results are doubtful; see the notes after them.", "values": {"resistivity_300K_microohm_cm": 20, "resistivity_by_axis_300K_microohm_cm": {"a": 20, "b": 16, "c": 26}, "resistivity_rise_300K_percent_per_K": 0.43, "resistivity_77K_microohm_cm": 1.9, "resistivity_of_8nm_wire_along_best_of_three_axes_300K_microohm_cm": 25, "current_weighted_mean_free_path_300K_nm": 6.1, "drude_lifetime_300K_fs": 15, "electronic_thermal_conductivity_by_wiedemann_franz_300K_W_per_m_K": 37, "plasma_energy_eV": 4.1, "plasma_energy_by_axis_eV": {"a": 4.0, "b": 4.6, "c": 3.6}, "root_mean_square_fermi_speed_1e6_m_per_s": 0.35, "states_of_both_spins_at_fermi_level_per_eV_per_atom": 0.52, "electron_phonon_coupling_lambda": 0.31, "transport_electron_phonon_coupling": 0.35, "phonon_energy_below_which_half_of_the_transport_coupling_lies_meV": 23, "phonon_energy_below_which_half_of_the_resistivity_at_77K_lies_meV": 20}, "structure": {"cell": {"a": 3.167, "b": 4.54, "c": 7.067}, "sites": [["W", "4i", 0, 0, 0.2988], ["Co", "2b", 0, 0.5, 0.5], ["B", "4g", 0, 0.2931, 0]], "relaxed_in": "r²SCAN", "starting_structure": "a measured one from the Crystallography Open Database"}, "ground_state": {"method": "r²SCAN", "program": "dft", "energy_above_hull_meV_per_atom": 0, "magnetic_order": "none"}, "notes_on_the_results": {"notes": ["The values aren't for the structure given, but for the one to which it relaxes again in PBEsol without spin–orbit coupling, where its volume is 0.8% smaller.", "The density of states is averaged over much less than 0.1 eV, and a mean over that range differs from it.", "In μΩ cm, the resistivity is 1207 times the transport coupling, λ_tr, over the square of the plasma energy in eV, times 0.85 for how fully 300 K excites the phonons, and times 0.93 for the rest: the current favours the states that scatter least, and the bands change within kT of the Fermi level. The rise with temperature and the value at 77 K are by Ziman's formula, which at 77 K lay 10 to 80% above the full Boltzmann equation in our tests.", "The wire is a square one along b, the best of three directions at right angles, whose walls scatter every electron diffusely. Wires in other directions may differ: in our two tests on cubic metals, they gave up to 7% more in NiAl, and about twice as much in ReO₃.", "The mean free path isn't scaled to the converged plasma energy, and its convergence with the mesh for the Fermi surface wasn't checked. With an eighth of the points on the mesh for the Fermi surface, the resistivity comes out within 1%, and the wire's differs by 2%. The full mesh's density of states is within 3% of the converged one. The phonons' own mesh wasn't refined."]}, "run_times": {"this_property": ["PBEsol single point, 2 runs (5 atoms): 3 s (192 k-points) and 7 s (1,728 k-points) on 4 vCPUs.", "PBEsol relaxation (5 atoms, 768 k-points, 6 steps): 10 s on 4 vCPUs (Intel Xeon 6975P-C).", "PBEsol+SOC DFPT electron–phonon coupling with its ground state, Boltzmann resistivity and Eliashberg equations (5 atoms, 864 k-points, 32-point q-mesh, 16,384-point fine k- and q-mesh): 2.2 h on 60 vCPUs (Intel Xeon).", "Together these used 131 vCPU-hours."]}}